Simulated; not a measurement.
{"formula": "LaNi2Ge", "space_group": "P6_3/mmc", "property": "plasma frequency and Fermi velocity", "method": {"name": "r²SCAN", "program": "The DFT code and BoltzTraP2 26.3.1", "known_error": "In our tests on 28 metals, its plasma frequencies missed the measured ones by 13% in the median and were mostly too high, most of all in the magnets Fe and FeSn, at 1.7 and 2.6 times the measured."}, "notes": ["BoltzTraP2 interpolated the bands from 700 irreducible k-points. The sums over the Fermi surface are at 300 K, without spin–orbit coupling. The plasma frequency is Drude's, unscreened. All electrons are taken to have one mean free path λ, which isn't calculated. Correlations that make electrons heavier are left out."], "structure": {"cell": {"a": 4.111, "c": 9.868}, "sites": [["La", "2c", "1/3", "2/3", 0.25], ["Ni", "4f", "1/3", "2/3", 0.5448], ["Ge", "2a", 0, 0, 0]], "relaxed_in": "r²SCAN", "starting_structure": "a calculated one from the Alexandria database"}, "values": {"plasma_frequency_eV": 4.57, "rms_fermi_velocity_1e5_m_per_s": 4.79, "resistivity_times_mean_free_path_1e-16_ohm_m2": 12.5, "lowest_plasma_frequency_eV": 2.75, "highest_plasma_frequency_eV": 5.25, "resistivity_times_mean_free_path_along_best_axis_1e-16_ohm_m2": 9.58, "resistivity_times_mean_free_path_along_worst_axis_1e-16_ohm_m2": 32.4}, "ground_state": {"method": "r²SCAN", "program": "dft", "energy_above_hull_meV_per_atom": 34, "magnetic_order": "none"}, "notes_on_the_results": {"notes": ["The plasma frequency is 5.25 eV in the ab plane and 2.75 along c, with a root mean square of 4.57. On their own k-mesh, these sums have 0.63 states per eV and atom at the Fermi level.", "The resistivity times λ is 9.58 × 10⁻¹⁶ Ω m² in the ab plane and 32.4 along c, with a harmonic mean of 12.5.", "The remaining notes are on the crystal's structure and ground state.", "Another structure of this formula, one built by analogy with a form of LaNi₂Si, in space group R-3m, lies 7 meV per atom below the crystal."]}, "run_times": {"this_property": ["r²SCAN single point with band energies, 2 runs (8 atoms, 400 k-points): 9 s (bands at 48 k-points) and 12 s (bands at 120 k-points) on 4 vCPUs (AMD EPYC).", "r²SCAN single point with band energies, 5 runs (8 atoms, 400 k-points): from 9 s to 18 s (both of those: bands at 320 k-points) on 16 vCPUs, summing to 63 s.", "BoltzTraP2, band interpolation and Boltzmann transport, 4 runs (8 atoms, 6 bands): from 7 s (48 irreducible k-points) to 15 s (700 irreducible k-points) on 4 vCPUs (Intel Xeon), summing to 39 s.", "Together these used 21 vCPU-minutes."]}}